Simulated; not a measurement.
{"material": "amorphous Zr₇₂Mo₂₈", "family": "amorphous metals", "design": {"base": "Zr", "second": "Mo", "second_percent": 28, "third": null, "third_percent": 0, "fourth": null, "fourth_percent": 0}, "nominal_atomic_percent": {"Mo": 28.0, "Zr": 72.0}, "method": "One cell of this glass, which learned potentials quenched from the melt and DFT then relaxed. One cell's values scatter about the glass's. So fast a quench leaves more disorder than a real glass has, and the composition may really crystallise or unmix. VASP then calculated the cells in r²SCAN at one k-point, without spin. A cell counts as relaxed if no force is over 0.15 eV/Å. For the moduli, our DFT code relaxed the atoms of this cell further, to a tolerance of 0.01 eV/Å, in r²SCAN at one k-point, at VASP's volume and with spin treated as in VASP. No atom moved by more than 0.05 Å. Our DFT code then relaxed the atoms again under each of six strains, at ±1%. A cell gives no moduli if an atom then moves by over 0.15 Å. One k-point is coarse for a metal, so a finer mesh could move the moduli either way. The moduli are Voigt's averages, an upper bound. Neighbours are counted within the mean of their solid-angle shells, and their means are over the atoms. The mean bond length averages each kind of bond's median. The formation energy is from the elements' crystals and molecules, whose runs had their own cutoff and k-meshes, with no correction.", "check_against_measurements": {"summary": "Against measurements on amorphous metals, this method's mean error, and its root-mean-square error in a change, were: density 3% high and 9% (31 cases); Young's modulus 9% low and 17% (58 cases, and 2 with no value). Over amorphous materials of all sorts, they were 1% high and 2% for 50 bond lengths, and 1% high and 13% for 53 coordination numbers. No formation energy or thermal conductivity was compared. Magnetisations were compared almost only for alloys rich in Fe, Co and Ni. The spins start parallel, so a dilute alloy can keep a moment here and really be no ferromagnet, as Co₄₅Y₅₅ did, with 0.12 T. Moduli for which DFT relaxed the atoms under strain, as here, weren't compared with measurements. In those that were, a learned potential proposed how the atoms shift, which relaxes them less fully, and so gives stiffer values. So this record's method is probably further below measured moduli, on average, than that comparison shows.", "properties": {"density": {"bar": "missed, with an error in a change of 9%, against a bar of 5.5% and 80% for predicting no change", "least_change_taken_as_resolved": "10%"}, "Young's modulus": {"bar": "unchecked", "least_change_taken_as_resolved": "22%"}}}, "atoms_in_the_cell": {"Mo": 28, "Zr": 72}, "density_g_per_cm3": 7.28, "youngs_modulus_gpa": 63.845, "mean_coordination": 12.58, "mean_bond_length_angstrom": 3.12, "formation_energy_ev_per_atom": 0.136, "bulk_modulus_gpa": 109.131, "shear_modulus_gpa": 22.761, "failures": [], "structure_from_the_learned_potential": {"cubic_cell_side_angstrom": 12.848, "positions_angstrom": {"Mo": [[9.968, 12.592, 4.611], [2.805, 0.334, 8.055], [3.235, 12.344, 2.016], [10.009, 3.274, 0.309], [11.78, 8.182, 5.205], [11.325, 3.652, 10.871], [10.736, 12.031, 6.936], [10.111, 9.744, 5.92], [6.98, 8.293, 9.628], [1.672, 3.323, 4.582], [1.65, 8.43, 9.755], [12.511, 2.392, 0.379], [11.428, 6.957, 2.775], [4.289, 5.813, 0.646], [5.912, 8.661, 3.899], [8.857, 10.191, 8.327], [4.799, 4.622, 8.212], [0.311, 12.406, 7.7], [7.323, 8.408, 6.956], [12.453, 3.675, 6.188], [8.11, 5.517, 5.727], [0.222, 3.895, 8.953], [5.517, 1.568, 11.64], [6.926, 3.648, 4.04], [8.617, 2.371, 2.648], [7.057, 1.292, 5.046], [1.287, 2.085, 7.186], [4.456, 6.72, 11.006]], "Zr": [[10.854, 0.811, 1.966], [7.369, 9.588, 1.8], [7.723, 10.852, 5.449], [10.657, 11.601, 9.837], [11.794, 5.629, 0.402], [7.192, 5.845, 8.821], [12.171, 6.472, 10.313], [9.252, 5.141, 2.459], [10.629, 10.207, 2.958], [11.893, 3.643, 3.046], [4.18, 4.254, 3.267], [4.841, 9.415, 5.971], [4.481, 8.73, 1.193], [4.513, 7.65, 8.326], [11.109, 1.722, 8.179], [6.723, 7.135, 12.349], [2.529, 4.887, 6.601], [12.211, 8.951, 12.316], [12.688, 6.34, 7.444], [3.995, 12.451, 10.392], [1.665, 5.118, 1.805], [8.328, 2.852, 10.243], [3.811, 3.052, 0.358], [8.018, 12.479, 2.809], [0.674, 6.087, 4.437], [10.647, 5.561, 5.269], [7.863, 1.208, 0.284], [4.184, 9.401, 10.901], [5.518, 4.218, 10.897], [2.349, 5.849, 9.459], [9.574, 7.905, 0.919], [1.06, 11.031, 10.317], [5.212, 12.558, 6.34], [1.926, 7.293, 12.396], [7.212, 10.069, 11.4], [7.546, 12.777, 10.463], [6.427, 6.474, 2.646], [9.71, 8.569, 10.604], [0.076, 10.72, 5.388], [10.499, 1.054, 11.514], [8.75, 7.89, 4.332], [0.513, 1.262, 10.125], [0.653, 8.543, 2.374], [5.671, 1.623, 8.778], [3.083, 2.76, 9.5], [12.412, 1.029, 5.07], [9.689, 7.416, 7.649], [5.398, 11.939, 0.296], [2.733, 10.039, 3.872], [1.703, 1.964, 2.494], [3.44, 7.13, 3.614], [9.129, 5.519, 11.451], [7.285, 3.383, 7.058], [5.32, 1.499, 2.69], [6.016, 10.799, 8.536], [1.915, 8.076, 6.467], [9.484, 11.147, 0.085], [2.665, 10.507, 7.773], [5.573, 6.028, 5.779], [9.653, 2.581, 5.252], [4.341, 2.57, 6.001], [2.142, 0.651, 12.591], [10.146, 4.53, 8.262], [2.491, 0.126, 5.03], [12.194, 9.399, 8.252], [6.776, 4.012, 0.839], [1.259, 4.052, 11.751], [5.273, 11.387, 3.425], [0.595, 11.922, 2.662], [8.309, 0.323, 7.551], [2.147, 10.39, 0.212], [12.336, 11.891, 12.786]]}}, "structure_relaxed_by_dft": {"cubic_cell_side_angstrom": 12.828, "positions_angstrom": {"Mo": [[10.11, 12.573, 4.415], [2.806, 0.335, 8.01], [3.153, 12.263, 2.045], [9.919, 3.361, 0.248], [11.832, 8.189, 5.211], [11.369, 3.641, 10.874], [10.648, 12.004, 6.892], [10.088, 9.707, 5.924], [7.085, 8.277, 9.667], [1.644, 3.349, 4.611], [1.872, 8.365, 9.596], [12.622, 2.477, 0.243], [11.412, 7.017, 2.757], [4.236, 5.791, 0.642], [5.952, 8.732, 3.89], [8.844, 10.065, 8.284], [4.799, 4.604, 8.23], [0.258, 12.345, 7.684], [7.337, 8.345, 6.888], [12.397, 3.666, 6.166], [8.167, 5.437, 5.708], [0.244, 3.774, 8.978], [5.332, 1.549, 11.599], [6.861, 3.636, 4.037], [8.487, 2.335, 2.687], [7.105, 1.159, 5.05], [1.27, 2.104, 7.216], [4.455, 6.743, 11.005]], "Zr": [[10.797, 0.975, 1.755], [7.361, 9.523, 1.719], [7.74, 10.912, 5.478], [10.598, 11.556, 9.85], [11.833, 5.647, 0.394], [7.163, 5.819, 8.794], [12.196, 6.518, 10.31], [9.22, 5.061, 2.504], [10.675, 10.131, 2.929], [11.85, 3.644, 3.036], [4.163, 4.284, 3.293], [4.877, 9.425, 5.985], [4.342, 8.663, 1.265], [4.543, 7.647, 8.283], [11.053, 1.689, 8.187], [6.69, 7.173, 12.378], [2.541, 4.923, 6.626], [12.156, 8.936, 12.384], [12.683, 6.283, 7.486], [3.971, 12.3, 10.263], [1.692, 5.207, 1.81], [8.203, 2.863, 10.223], [3.788, 3.052, 0.475], [8.024, 12.342, 2.753], [0.676, 6.046, 4.41], [10.644, 5.557, 5.287], [7.8, 1.259, 0.287], [4.318, 9.376, 10.978], [5.419, 4.223, 10.936], [2.387, 5.793, 9.502], [9.506, 7.787, 0.98], [1.063, 10.866, 10.275], [5.165, 12.571, 6.327], [1.9, 7.364, 12.33], [7.316, 10.164, 11.323], [7.408, 12.812, 10.467], [6.399, 6.479, 2.683], [9.733, 8.49, 10.686], [0.014, 10.814, 5.344], [10.394, 1.117, 11.355], [8.763, 7.865, 4.315], [0.476, 1.155, 10.135], [0.792, 8.514, 2.349], [5.625, 1.687, 8.772], [3.076, 2.7, 9.524], [12.349, 1.075, 5.107], [9.701, 7.361, 7.724], [5.343, 11.896, 0.265], [2.681, 10.059, 3.973], [1.662, 2.002, 2.461], [3.487, 7.14, 3.79], [9.121, 5.503, 11.414], [7.274, 3.306, 7.048], [5.295, 1.485, 2.683], [6.069, 10.766, 8.473], [1.884, 8.05, 6.411], [9.56, 11.178, 0.127], [2.577, 10.476, 7.664], [5.63, 6.003, 5.788], [9.594, 2.547, 5.238], [4.3, 2.552, 5.963], [2.237, 0.631, 12.579], [10.127, 4.476, 8.292], [2.456, 0.121, 4.993], [12.126, 9.412, 8.162], [6.723, 4.022, 0.871], [1.413, 4.118, 11.773], [5.243, 11.394, 3.409], [0.454, 12.045, 2.639], [8.299, 0.335, 7.659], [2.171, 10.395, 0.176], [12.37, 11.957, 12.613]]}}, "run_times": ["tight r²SCAN relaxation in our DFT code, 6 runs (100 atoms): 70 to 127 s each on 16 vCPUs (AMD EPYC, Intel Xeon).", "r²SCAN relaxations in our DFT code at a strain of each sign, 26 runs (100 atoms): 79 to 268 s each on 16 vCPUs (AMD EPYC, Intel Xeon)."]}